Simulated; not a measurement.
{"formula": "BaScS2F", "space_group": "P4/mmm", "property": "phonon spectrum", "method": {"name": "harmonic phonons by finite displacements in r²SCAN", "program": "The DFT code for the forces and phonopy 4.13 for the interpolation, with our own scripts for the force constants and sums", "known_error": "In our tests of r²SCAN on insulators without moments, the highest optical frequency at Γ, without any longitudinal shift, was typically 1.3% from the measured one (91 crystals) and the entropy at 298 K 1.2% (62), with nine in ten within about 6 and 4%, but one soft polar mode was 30% too low."}, "notes": ["The force constants are from frozen waves at 10 distinct wavevectors, on a superlattice that is at least 16 Å across.", "The LO–TO splitting is from Born charges and ε∞ found by perturbation theory with r²SCAN.", "The optical frequencies at Γ are without the shift of the longitudinal modes.", "The sums over the modes are given whether or not the crystal survives to each temperature, and leave out anharmonicity and thermal expansion.", "An instability between the calculated wavevectors could be missed, as could a weak one to a uniform strain.", "The Debye temperature is that of a Debye spectrum with the same mean frequency, and can lie far from the usual one, which rests on the sound waves.", "The dispersion's lines are in the reciprocal axes of the conventional cell, and run from Γ up to the wave that doubles the primitive cell. A point with * is interpolated, which is least sure for the lowest branches, and can make a real mode imaginary. At ζ = 0 the longitudinal modes have their shift for that direction.", "The remaining notes are on the crystal's structure and ground state.", "The gap in r²SCAN is typically 20 to 30% too narrow, by our tests."], "values": {"has_imaginary_modes": false, "highest_frequency_cm-1": 482, "optical_frequencies_at_gamma_cm-1": [71, 71, 102, 134, 166, 166, 170, 184, 184, 303, 303, 388], "highest_longitudinal_frequency_at_gamma_cm-1": 471, "frequencies_at_zone_boundary_cm-1": {"A": [31, 31, 99, 110, 110, 114, 220, 220, 226, 259, 273, 273, 319, 343, 460], "X": [61, 66, 74, 96, 106, 148, 157, 167, 182, 187, 197, 297, 323, 352, 387], "Z": [63, 63, 119, 119, 129, 167, 181, 181, 181, 181, 194, 293, 293, 337, 472], "R": [63, 67, 100, 105, 140, 164, 179, 179, 196, 231, 274, 286, 306, 340, 462], "M": [67, 67, 72, 134, 140, 156, 156, 157, 157, 253, 261, 309, 309, 374, 386]}, "dispersion_cm-1": {"(ζ, 0, 0)": {"ζ = 0": [0, 0, 0, 71, 79, 102, 134, 166, 170, 170, 184, 256, 303, 388, 406], "ζ = 1/8*": [25, 25, 44, 71, 94, 102, 136, 169, 170, 174, 185, 260, 302, 388, 405], "ζ = 1/4*": [45, 46, 72, 73, 103, 126, 141, 170, 175, 184, 187, 273, 300, 387, 397], "ζ = 3/8*": [57, 61, 73, 90, 105, 146, 150, 168, 181, 186, 193, 298, 298, 376, 387], "ζ = 1/2": [61, 66, 74, 96, 106, 148, 157, 167, 182, 187, 197, 297, 323, 352, 387]}, "(ζ, ζ, 0)": {"ζ = 0": [0, 0, 0, 71, 79, 102, 134, 166, 170, 170, 184, 256, 303, 388, 406], "ζ = 1/8*": [35, 36, 57, 85, 94, 103, 137, 164, 170, 179, 201, 262, 299, 388, 404], "ζ = 1/4": [54, 61, 74, 113, 119, 130, 146, 157, 167, 208, 245, 278, 286, 387, 397], "ζ = 3/8*": [63, 70, 71, 130, 140, 149, 151, 153, 161, 241, 269, 290, 297, 383, 387], "ζ = 1/2": [67, 67, 72, 134, 140, 156, 156, 157, 157, 253, 261, 309, 309, 374, 386]}, "(0, 0, ζ)": {"ζ = 0": [0, 0, 0, 71, 71, 115, 134, 166, 166, 184, 184, 226, 303, 303, 471], "ζ = 1/8*": [31, 31, 57, 78, 78, 140, 143, 169, 169, 183, 183, 233, 302, 302, 476], "ζ = 1/4*": [48, 48, 93, 98, 98, 153, 174, 174, 182, 182, 184, 262, 300, 300, 482], "ζ = 3/8*": [58, 58, 114, 114, 119, 163, 179, 179, 181, 181, 195, 295, 295, 312, 479], "ζ = 1/2": [63, 63, 119, 119, 129, 167, 181, 181, 181, 181, 194, 293, 293, 337, 472]}}, "density_of_states": {"bin_width_cm-1": 25, "percent_of_modes": [0, 2, 12, 7, 9, 9, 9, 11, 8, 4, 5, 9, 4, 4, 1, 1, 1, 1, 4, 0]}, "mean_frequency_cm-1": 197, "mean_frequency_by_element_cm-1": {"Ba": 77, "Sc": 237, "S": 213, "F": 242}, "debye_temperature_of_the_mean_frequency_K": 378, "widest_gap_cm-1": 0, "zero_point_energy_meV_per_atom": 36.6, "vibrational_free_energy_meV_per_atom": {"50 K": 36, "100 K": 32, "200 K": 15, "298 K": -13, "600 K": -140, "1000 K": -368}, "vibrational_entropy_J_per_K_mol_atoms": {"50 K": 3.5, "100 K": 10.5, "200 K": 22.8, "298 K": 31.5, "600 K": 48.1, "1000 K": 60.6}, "isochoric_heat_capacity_J_per_K_mol_atoms": {"50 K": 6.6, "100 K": 14.1, "200 K": 20.7, "298 K": 22.8, "600 K": 24.4, "1000 K": 24.7}, "isochoric_specific_heat_at_298_K_J_per_g_K": 0.429, "mean_on_site_force_constant_N_per_m": {"Ba": 59, "Sc": 169, "S": 99, "F": 84}, "rms_displacement_along_one_axis_at_298_K_Å": {"Ba": 0.11, "Sc": 0.076, "S": 0.096, "F": 0.128}, "rms_displacement_along_one_axis_at_0_K_Å": {"Ba": 0.042, "Sc": 0.044, "S": 0.054, "F": 0.07}, "rms_displacement_by_axis_at_298_K_Å": {"Ba": {"c": 0.091, "perpendicular to c": 0.118}, "Sc": {"c": 0.07, "perpendicular to c": 0.079}, "S": {"c": 0.116, "perpendicular to c": 0.085}, "F": {"c": 0.072, "perpendicular to c": 0.149}}}, "structure": {"cell": {"a": 5.106, "c": 4.153}, "sites": [["Ba", "1a", 0, 0, 0], ["Sc", "1d", 0.5, 0.5, 0.5], ["S", "2e", 0, 0.5, 0.5], ["F", "1c", 0.5, 0.5, 0]], "relaxed_in": "r²SCAN", "starting_structure": "a calculated one from the Alexandria database"}, "ground_state": {"method": "r²SCAN", "program": "dft", "energy_above_hull_meV_per_atom": 0, "magnetic_order": "none"}, "notes_on_the_results": {"notes": ["The zone's boundary is listed only where a wave doubles the cell. The softest mode there has 63% of its kinetic energy on Ba, 19% on S and 18% on F, and moves the atoms mostly perpendicular to c. F moves furthest.", "The spectrum has no gap wider than 6 cm⁻¹."]}, "run_times": {"this_property": ["r²SCAN single point, 21 runs: from 9 s (5 atoms, 256 k-points) to 31 s (10 atoms, 128 k-points) on 4 vCPUs (AMD EPYC), summing to 8.1 min.", "r²SCAN single point, 15 runs (20 atoms, 64 k-points): 12 to 23 s each on 16 vCPUs (AMD EPYC), summing to 3.8 min.", "r²SCAN DFPT permittivity and Born charges with their ground state (5 atoms, 128 k-points, 250-point k-mesh for the density and further k-points of its own for the field's response): 42 s on 4 vCPUs (AMD EPYC).", "phonopy, phonon spectrum and thermal properties from given force constants (5 atoms): 2 s on 4 vCPUs (AMD EPYC).", "phonopy, phonon density of states from given force constants (5 atoms): 2 s on 4 vCPUs (AMD EPYC).", "phonopy, phonon dispersion from given force constants (5 atoms): 2 s on 4 vCPUs (AMD EPYC).", "Together these used 96 vCPU-minutes."]}}